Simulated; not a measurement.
{"formula": "LiNiO2", "space_group": "C2/m", "property": "phonon spectrum", "method": {"name": "harmonic phonons by finite displacements in r²SCAN+U", "program": "The DFT code for the forces and phonopy 4.13 for the interpolation, with our own scripts for the force constants and sums", "known_error": "In our tests of r²SCAN on magnetic insulators, mostly with a U, the highest optical frequency at Γ, without any longitudinal shift, was typically 1% from the measured one and at worst 35% (17 crystals), and the entropy, which lacks the spins' part, up to 22% too low (4)."}, "notes": ["The force constants are from frozen waves at 14 distinct wavevectors, on a superlattice that is at least 11 Å across.", "The LO–TO splitting is from Born charges and ε∞ found by perturbation theory with PBEsol+U, on the crystal as relaxed in PBEsol+U, with a U of 6.2 eV on Ni, so the longitudinal modes and the highest frequency are less sure than the rest.", "The optical frequencies at Γ are without the shift of the longitudinal modes.", "The sums over the modes are given whether or not the crystal survives to each temperature, and leave out anharmonicity, thermal expansion and the spins' part.", "An instability between the calculated wavevectors could be missed, as could a weak one to a uniform strain.", "The Debye temperature is that of a Debye spectrum with the same mean frequency, and can lie far from the usual one, which rests on the sound waves.", "The dispersion's lines are in the reciprocal axes of the conventional cell, and run from Γ up to the wave that doubles the primitive cell. A point with * is interpolated, which is least sure for the lowest branches, and can make a real mode imaginary. At ζ = 0 the longitudinal modes have their shift for that direction.", "Wavevectors q are in the reciprocal axes of the conventional cell.", "The remaining notes are on the crystal's structure and ground state.", "In our tests on oxides, the gap in r²SCAN with a U missed measured ones by 0.5 eV on average, and was about as often too wide as too narrow.", "r²SCAN+U can choose the wrong magnetic order, or give one to a crystal that really has none.", "With a U, an order of the d orbitals can distort a crystal far more than it really does."], "caution": "Some of these results are doubtful; see the notes after them.", "values": {"has_imaginary_modes": false, "highest_frequency_cm-1": 668, "optical_frequencies_at_gamma_cm-1": [238, 247, 329, 332, 401, 412, 553, 582, 612], "highest_longitudinal_frequency_at_gamma_cm-1": 660, "frequencies_at_zone_boundary_cm-1": {"q = (0, 0, 1/2)": [81, 91, 165, 222, 232, 324, 363, 383, 467, 562, 607, 662], "q = (1, 0, 0)": [198, 210, 260, 268, 319, 366, 369, 399, 462, 569, 583, 622], "q = (1, 0, 1/2)": [204, 211, 268, 286, 340, 368, 386, 440, 449, 559, 571, 613], "q = (1/2, 1/2, 1/2)": [218, 272, 280, 319, 340, 374, 386, 409, 410, 547, 578, 596], "q = (1/2, 1/2, 0)": [229, 272, 291, 331, 359, 368, 377, 391, 462, 550, 564, 570]}, "dispersion_cm-1": {"(ζ, 0, 0)": {"ζ = 0": [0, 0, 0, 247, 262, 332, 340, 401, 510, 553, 582, 639], "ζ = 1/4*": [63, 73, 125, 250, 275, 329, 371, 396, 490, 554, 577, 647], "ζ = 1/2": [131, 140, 214, 256, 308, 339, 385, 408, 455, 558, 566, 655], "ζ = 3/4*": [182, 190, 252, 263, 319, 363, 374, 399, 459, 566, 567, 642], "ζ = 1": [198, 210, 260, 268, 319, 366, 369, 399, 462, 569, 583, 622]}, "(0, ζ, 0)": {"ζ = 0": [0, 0, 0, 238, 284, 329, 332, 401, 412, 582, 612, 660], "ζ = 1/4*": [127, 140, 247, 251, 313, 339, 365, 382, 468, 547, 562, 665], "ζ = 1/2": [223, 276, 302, 322, 367, 378, 385, 394, 404, 549, 550, 597], "ζ = 3/4*": [216, 255, 307, 344, 345, 364, 370, 421, 447, 552, 566, 589], "ζ = 1": [198, 210, 260, 268, 319, 366, 369, 399, 462, 569, 583, 622]}, "(0, 0, ζ)": {"ζ = 0": [0, 0, 0, 238, 247, 332, 349, 401, 515, 553, 582, 636], "ζ = 1/8*": [30, 33, 60, 236, 246, 330, 352, 398, 506, 554, 586, 640], "ζ = 1/4*": [56, 62, 113, 230, 241, 327, 358, 392, 489, 557, 596, 650], "ζ = 3/8*": [74, 83, 151, 224, 235, 325, 361, 385, 473, 560, 604, 659], "ζ = 1/2": [81, 91, 165, 222, 232, 324, 363, 383, 467, 562, 607, 662]}}, "density_of_states": {"bin_width_cm-1": 40, "percent_of_modes": [0, 0, 1, 3, 4, 7, 10, 8, 11, 18, 6, 6, 1, 9, 9, 5, 2]}, "mean_frequency_cm-1": 382, "mean_frequency_by_element_cm-1": {"Li": 339, "Ni": 307, "O": 442}, "debye_temperature_of_the_mean_frequency_K": 733, "widest_gap_cm-1": 0, "zero_point_energy_meV_per_atom": 71.1, "vibrational_free_energy_meV_per_atom": {"50 K": 71, "100 K": 71, "200 K": 65, "298 K": 53, "600 K": -20, "1000 K": -171}, "vibrational_entropy_J_per_K_mol_atoms": {"50 K": 0.3, "100 K": 2.1, "200 K": 8.6, "298 K": 15.2, "600 K": 30.0, "1000 K": 42.2}, "isochoric_heat_capacity_J_per_K_mol_atoms": {"50 K": 0.9, "100 K": 5.1, "200 K": 14.0, "298 K": 18.7, "600 K": 23.1, "1000 K": 24.2}, "isochoric_specific_heat_at_298_K_J_per_g_K": 0.766, "mean_on_site_force_constant_N_per_m": {"Li": 49, "Ni": 406, "O": 200}, "rms_displacement_along_one_axis_at_298_K_Å": {"Li": 0.112, "Ni": 0.057, "O": 0.071}, "rms_displacement_along_one_axis_at_0_K_Å": {"Li": 0.087, "Ni": 0.035, "O": 0.053}, "rms_displacement_by_axis_at_298_K_Å": {"Li": {"a": 0.119, "b": 0.113, "c": 0.108}, "Ni": {"a": 0.058, "b": 0.05, "c": 0.063}, "O": {"a": 0.074, "b": 0.066, "c": 0.075}}}, "measured": ["Measured on LiNiO2 (R-3m): highest zone-centre phonon 545 cm⁻¹ (powder, Raman scattering)."], "structure": {"cell": {"a": 5.126, "b": 2.774, "c": 5.091, "beta": 112.36}, "sites": [["Li", "2a", 0, 0, 0], ["Ni", "2d", 0, 0.5, 0.5], ["O", "4i", 0.2259, 0, 0.7264]], "relaxed_in": "r²SCAN+U (U = 2.4 eV on Ni)", "starting_structure": "a calculated one from the Materials Project"}, "ground_state": {"method": "r²SCAN+U", "program": "dft", "energy_above_hull_meV_per_atom": 6, "magnetic_order": "antiferromagnetic"}, "notes_on_the_results": {"notes": ["The zone's boundary is listed only where a wave doubles the cell. The softest mode there has 67% of its kinetic energy on Ni and 33% on O, and moves the atoms mostly along a.", "The spectrum has no gap wider than 6 cm⁻¹.", "The forces are those of its calculated antiferromagnetic order at 0 K.", "Its d or f orbitals are ordered, and how its modes split depends on which of their states the search found.", "The remaining notes are on the crystal's structure and ground state.", "The crystal's relaxation began in space group R-3m with 4 atoms in the primitive cell, and didn't keep that symmetry."]}, "run_times": {"this_property": ["r²SCAN+U single point, 81 runs (spin-polarised): from 16 s (8 atoms, 768 k-points) to 4.6 min (32 atoms, 192 k-points) on 16 vCPUs, summing to 99 min.", "PBEsol+U single point, 6 runs (8 atoms, spin-polarised): from 5 s (80 k-points, light settings) to 26 s (640 k-points) on 4 vCPUs (Intel Xeon), summing to 77 s.", "PBEsol+U search for the lowest filling of the orbitals, 2 runs (8 atoms, 48 k-points, spin-polarised, light settings): 4 to 5 s each on 4 vCPUs (Intel Xeon).", "PBEsol+U relaxation (8 atoms, 280 k-points, spin-polarised, 7 steps): 11 s on 16 vCPUs (Intel Xeon).", "PBEsol+U single point with band energies (8 atoms, 588 k-points, bands at 513 k-points, spin-polarised): 17 s on 16 vCPUs (Intel Xeon).", "PBEsol+U single point with band energies, 2 runs (8 atoms, 588 k-points, spin-polarised): 17 s (bands at 58 k-points) and 20 s (bands at 27 k-points) on 4 vCPUs (Intel Xeon).", "PBEsol+U DFPT permittivity and Born charges with their ground state (8 atoms, 324 k-points, further k-points of its own for the field's response, spin-polarised): 16 s on 16 vCPUs (Intel Xeon).", "phonopy, phonon spectrum and thermal properties from given force constants (4 atoms): 2 s on 4 vCPUs (AMD EPYC).", "phonopy, phonon density of states from given force constants (4 atoms): 2 s on 4 vCPUs (AMD EPYC).", "phonopy, phonon dispersion from given force constants (4 atoms): 1 s on 4 vCPUs (AMD EPYC).", "Together these used 27 vCPU-hours."]}}